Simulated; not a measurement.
{"formula": "BeF2", "space_group": "P4_12_12", "property": "spin–orbit splittings at the band edges", "method": {"name": "r²SCAN with spin–orbit coupling", "program": "dft", "known_error": "In our tests on 11 semiconductors with no atom heavier than tellurium, r²SCAN's split-off energies were typically 5% under the measured ones (in Carrier and Wei, arXiv:cond-mat/0403409), while its gaps are usually too narrow, and its spin splittings have had only one test against measurement (Sakano et al., arXiv:1205.3005)."}, "notes": ["The bands, and so the gap, were made self-consistent with spin–orbit coupling, with no atom moved.", "The remaining notes are on the crystal's structure and ground state.", "The gap of a halide in r²SCAN is typically 25 to 35% too narrow, by our tests."], "caution": "The crystal's structure or ground state is in some doubt; see the notes after the results.", "values": {"r²SCAN_gap_without_the_coupling_eV": 9.22, "r²SCAN_gap_with_the_coupling_eV": 9.22, "valence_top_at": "Γ", "conduction_bottom_at": "Γ", "valence_spin_splitting_meV": 0, "valence_spin_splitting_coefficient_α_eV_Å": "under 0.05", "conduction_spin_splitting_meV": 0, "conduction_spin_splitting_coefficient_α_eV_Å": "under 0.05"}, "structure": {"cell": {"a": 4.695, "c": 6.354}, "sites": [["Be", "4a", 0.1845, 0.1845, 0], ["F", "8b", 0.132, 0.7669, 0.4431]], "relaxed_in": "r²SCAN", "starting_structure": "a calculated one from the Materials Cloud three-dimensional crystals database, as copied in the data set Massive Atomic Diversity"}, "ground_state": {"method": "r²SCAN", "program": "dft", "energy_above_hull_meV_per_atom": 6, "magnetic_order": "none"}, "notes_on_the_results": {"notes": ["Without the coupling, neither edge is a threefold level that lies clear of the other bands, so no split-off energy is given.", "Spins at the valence edge: the band's two branches lie within 1 meV of each other. Near Γ they have no splitting that is linear in k, or one with a coefficient under 0.05 eV Å.", "Spins at the conduction edge: the band's two branches lie within 1 meV of each other. Near Γ they have no splitting that is linear in k, or one with a coefficient under 0.05 eV Å.", "The remaining notes are on the crystal's structure and ground state.", "The crystal lies 6 meV per atom above another structure of this formula, a measured one (COD 4324085) in space group P3_121."]}, "run_times": {"this_property": ["r²SCAN+SOC single point with band energies (12 atoms, 64 k-points, with a search for the band edges over many further k-points): 15 s on 16 vCPUs (AMD EPYC)."]}}